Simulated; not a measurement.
{"formula": "Y3RhPt2Al2Sn", "space_group": "Amm2", "property": "Bader charges", "method": {"name": "r²SCAN, with Bader's analysis of the density", "program": "our DFT code", "known_error": "In our tests on over 100 crystals, our DFT code's and VASP's mean charges of an element differed by 0.01 e in the median, and by about 0.3 e at most, in perchlorates, where our DFT code's match a calculation with all the electrons."}, "notes": ["A Bader charge is not an oxidation state: in a salt it's usually smaller, and in an alloy it also counts how the atoms share the space.", "Our own script averages the atoms' charges, and gives any maximum of the density on a bond between two like atoms of a non-metal or metalloid to those atoms.", "Electrons between the atoms, as in an electride, count as an atom's unless the density has a maximum there.", "The values leave out spin–orbit coupling."], "values": {"mean_charges_e": {"Y": 1.72, "Rh": -2.64, "Pt": -2.32, "Al": 1.2, "Sn": -0.29}, "mean_basin_volumes_Å3": {"Y": 14.8, "Rh": 29.0, "Pt": 30.5, "Al": 11.6, "Sn": 24.1}}, "structure": {"cell": {"a": 3.885, "b": 12.606, "c": 7.424}, "sites": [["Y", "2a", 0, 0, 0], ["Y", "4d", 0, 0.208, 0.3852], ["Rh", "2a", 0, 0, 0.614], ["Pt", "4e", 0.5, 0.1714, 0.0862], ["Al", "4e", 0.5, 0.121, 0.7155], ["Sn", "2b", 0.5, 0, 0.3492]], "relaxed_in": "r²SCAN", "starting_structure": "a calculated one from the Open Quantum Materials Database"}, "ground_state": {"method": "r²SCAN", "program": "our DFT code", "energy_above_hull_meV_per_atom": 51, "magnetic_order": "none"}, "run_times": {"this_property": ["Our DFT code, r²SCAN single point with Bader charges (9 atoms, 480 k-points): 34 s on 4 vCPUs (AMD EPYC)."]}}